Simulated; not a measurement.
{"formula": "La2(HPO3)3·H2O", "space_group": "C2/c", "property": "electric field gradients and quadrupole couplings", "method": {"name": "r²SCAN", "program": "dft", "known_error": "In our tests on 74 crystals, 83 quadrupole couplings of various elements lay typically 10% from the measured ones, and within 25% four times in five, though small ones can be far off."}, "notes": ["The gradients are for atoms at rest. Vzz is the tensor's principal value of largest size. A coupling is the size of eQVzz/h, for the isotope's tabulated quadrupole moment Q (Stone, IAEA, INDC(NDS)-0833, 2021). A site's number counts its element's sites in the structure's order.", "Our tests had no ²H. Where water or a CH₃, NH₃ or NH₄ group turns, a measured coupling is an average, and can be far smaller.", "The remaining notes are on the crystal's structure and ground state.", "The gap in r²SCAN is typically 20 to 30% too narrow, by our tests."], "caution": "Some of these results are doubtful; see the notes after them.", "values": {"sites": {"La1": {"Vzz_1e21_V_per_m2": 6.18, "asymmetry": 0.88, "Vzz_axis": "at 53° to its shortest bond (to O)", "isotope": "139La", "quadrupole_coupling_size_MHz": 30.8, "highest_NQR_line_MHz": 6.05}, "La2": {"Vzz_1e21_V_per_m2": 5.1, "asymmetry": 0.33, "Vzz_axis": "towards a neighbouring O", "isotope": "139La", "quadrupole_coupling_size_MHz": 25.4, "highest_NQR_line_MHz": 5.38}, "H1": {"Vzz_1e21_V_per_m2": 4.22, "asymmetry": 0.1, "isotope": "2H", "quadrupole_coupling_size_MHz": 0.292, "highest_NQR_line_MHz": 0.226}, "H2": {"Vzz_1e21_V_per_m2": 1.77, "asymmetry": 0.02, "isotope": "2H", "quadrupole_coupling_size_MHz": 0.122, "highest_NQR_line_MHz": 0.092}, "H3": {"Vzz_1e21_V_per_m2": 3.14, "asymmetry": 0.13, "isotope": "2H", "quadrupole_coupling_size_MHz": 0.217, "highest_NQR_line_MHz": 0.17}, "H4": {"Vzz_1e21_V_per_m2": 1.72, "asymmetry": 0.01, "isotope": "2H", "quadrupole_coupling_size_MHz": 0.119, "highest_NQR_line_MHz": 0.09}, "H5": {"Vzz_1e21_V_per_m2": 1.7, "asymmetry": 0.03, "isotope": "2H", "quadrupole_coupling_size_MHz": 0.117, "highest_NQR_line_MHz": 0.089}, "P1": {"Vzz_1e21_V_per_m2": 2.37, "asymmetry": 0.36}, "P2": {"Vzz_1e21_V_per_m2": 2.18, "asymmetry": 0.66}, "P3": {"Vzz_1e21_V_per_m2": -2.47, "asymmetry": 0.79}, "O1": {"Vzz_1e21_V_per_m2": 7.64, "asymmetry": 0.08, "isotope": "17O", "quadrupole_coupling_size_MHz": 4.73, "highest_NQR_line_MHz": 1.42}, "O2": {"Vzz_1e21_V_per_m2": -13.6, "asymmetry": 0.84, "isotope": "17O", "quadrupole_coupling_size_MHz": 8.42, "highest_NQR_line_MHz": 2.28}, "O3": {"Vzz_1e21_V_per_m2": 7.18, "asymmetry": 0.42, "isotope": "17O", "quadrupole_coupling_size_MHz": 4.45, "highest_NQR_line_MHz": 1.29}, "O4": {"Vzz_1e21_V_per_m2": 7.6, "asymmetry": 0.11, "isotope": "17O", "quadrupole_coupling_size_MHz": 4.71, "highest_NQR_line_MHz": 1.41}, "O5": {"Vzz_1e21_V_per_m2": 7.52, "asymmetry": 0.3, "isotope": "17O", "quadrupole_coupling_size_MHz": 4.65, "highest_NQR_line_MHz": 1.37}, "O6": {"Vzz_1e21_V_per_m2": 7.49, "asymmetry": 0.36, "isotope": "17O", "quadrupole_coupling_size_MHz": 4.64, "highest_NQR_line_MHz": 1.36}, "O7": {"Vzz_1e21_V_per_m2": 7.85, "asymmetry": 0.36, "isotope": "17O", "quadrupole_coupling_size_MHz": 4.86, "highest_NQR_line_MHz": 1.42}, "O8": {"Vzz_1e21_V_per_m2": 7.37, "asymmetry": 0.24, "isotope": "17O", "quadrupole_coupling_size_MHz": 4.56, "highest_NQR_line_MHz": 1.35}, "O9": {"Vzz_1e21_V_per_m2": 8.06, "asymmetry": 0.32, "isotope": "17O", "quadrupole_coupling_size_MHz": 4.99, "highest_NQR_line_MHz": 1.47}, "O10": {"Vzz_1e21_V_per_m2": 7.95, "asymmetry": 0.19, "isotope": "17O", "quadrupole_coupling_size_MHz": 4.92, "highest_NQR_line_MHz": 1.47}}}, "structure": {"cell": {"a": 20.881, "b": 6.711, "c": 14.147, "beta": 101.34}, "sites": [["La", "8f", 0.1132, 0.1162, 0.1555], ["La", "8f", 0.2167, 0.0003, 0.9159], ["H", "8f", 0.0035, 0.4036, 0.176], ["H", "8f", 0.0327, 0.2674, 0.862], ["H", "8f", 0.0609, 0.4435, 0.6731], ["H", "8f", 0.092, 0.4121, 0.4642], ["H", "8f", 0.1719, 0.3658, 0.7579], ["P", "8f", 0.0598, 0.0775, 0.8822], ["P", "8f", 0.1331, 0.3695, 0.5529], ["P", "8f", 0.216, 0.4932, 0.8149], ["O", "8f", 0.0049, 0.0702, 0.3772], ["O", "8f", 0.05, 0.4236, 0.1953], ["O", "8f", 0.0944, 0.2538, 0.6146], ["O", "8f", 0.1036, 0.0397, 0.8083], ["O", "8f", 0.1072, 0.0898, 0.9798], ["O", "8f", 0.1607, 0.432, 0.0976], ["O", "8f", 0.1806, 0.311, 0.3215], ["O", "8f", 0.1921, 0.2527, 0.5322], ["O", "8f", 0.2244, 0.0177, 0.7331], ["O", "8f", 0.2361, 0.3806, 0.912]], "relaxed_in": "r²SCAN", "starting_structure": "a calculated one from the Materials Project"}, "ground_state": {"method": "r²SCAN", "program": "dft", "energy_above_hull_meV_per_atom": 31, "magnetic_order": "none"}, "notes_on_the_results": {"notes": ["Where the asymmetry is near 1, Vzz's sign and axis say little."]}, "run_times": {"this_property": ["r²SCAN single point with electric field gradients (80 atoms, 48 k-points): 45 s on 16 vCPUs (AMD EPYC)."]}}